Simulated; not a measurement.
{"formula": "Zr2MnIn", "space_group": "Pmma", "property": "magnetic ordering temperature, exchange couplings and magnons", "method": {"name": "r²SCAN linear response, with a classical Monte Carlo", "program": "The DFT code and UppASD 6.0.2"}, "notes": ["These values belong to the calculated collinear order, which may well not be the real one, and another order would have others.", "The spins are turned slightly, with all the electrons free to relax, and the energy is mapped on E = −Σ J e·e over pairs of unit vectors, so a positive J favours parallel spins.", "The response is on a k-mesh of 324 points, with 172 empty bands and a smearing of 0.1 eV.", "The model leaves out anisotropy, which can hold a collinear order against a small gain.", "The Curie–Weiss temperature is much rougher than an ordering temperature, and can have the wrong sign where couplings compete.", "A coupling's neighbours are the number of such pairs that an atom of its first site has, on average.", "The remaining notes are on the crystal's structure and ground state.", "r²SCAN can give a metal moments that are too large, or that the real one lacks, and can choose the wrong order."], "caution": "Some of these results are doubtful; see the notes after them.", "structure": {"cell": {"a": 4.776, "b": 6.791, "c": 5.102}, "sites": [["Zr", "4k", 0.25, 0.2261, 0.2149], ["Mn", "2e", 0.25, 0, 0.6648], ["In", "2f", 0.25, 0.5, 0.7167]], "relaxed_in": "r²SCAN", "starting_structure": "a calculated one from the Alexandria database"}, "values": {"neel_temperature_K": null, "mean_field_temperature_K": null, "curie_weiss_temperature_K": 795, "model_keeps_the_order": false, "magnon_bandwidth_meV": null, "mean_spins_with_what_they_induce_μB": {"Mn": 2.95}, "chief_couplings": [{"pair": "Mn–Mn", "distance_Å": 2.92, "neighbours": 2, "spins": "parallel", "J_meV": 119.0}, {"pair": "Mn–Mn", "distance_Å": 4.17, "neighbours": 2, "spins": "opposed", "J_meV": -13.1}, {"pair": "Mn–Mn", "distance_Å": 4.78, "neighbours": 2, "spins": "parallel", "J_meV": 7.2}, {"pair": "Mn–Mn", "distance_Å": 5.1, "neighbours": 2, "spins": "opposed", "J_meV": -11.5}, {"pair": "Mn–Mn", "distance_Å": 6.99, "neighbours": 4, "spins": "opposed", "J_meV": -2.5}, {"pair": "Mn–Mn", "distance_Å": 7.39, "neighbours": 4, "spins": "opposed", "J_meV": 2.8}]}, "ground_state": {"method": "r²SCAN", "program": "dft", "energy_above_hull_meV_per_atom": 108, "magnetic_order": "antiferromagnetic"}, "notes_on_the_results": {"notes": ["With all its spins parallel, the crystal lies 13 meV per spin above this order in r²SCAN, which is far less than in the model. So its spins don't follow the model, and none of these values can be relied on.", "In this calculation it is a metal. The moment on Zr (0.27 μB) counts as induced, and not as a spin.", "All of one atom's couplings add up to: Mn +309 meV. In such a sum each counts as positive where it favours this order. The model fades them out between 7 and 14 Å, and each sum is of the faded ones, though the chief couplings are given whole. In the model, parallel spins lie 52 meV per spin above this order, with the structure held.", "Cooled in UppASD, the model ends in another collinear order, 9.0 meV per spin below this order. That gain is 5.5% of the cooled state's energy. In that state the Mn–Mn pairs at 7.39 Å that are opposed in this order have a mean cosine of +1.00, and the Mn–Mn pairs at 8.30 Å that are opposed in this order have a mean cosine of +1.00.", "In a classical Monte Carlo (UppASD) the cooled state orders at 673 K, against 1260 K in mean field. Since that state isn't the collinear order that was calculated, neither of its temperatures is given as a value.", "The remaining notes are on the crystal's structure and ground state.", "The crystal's relaxation began in space group P4/mmm with 4 atoms in the primitive cell, and didn't keep that symmetry.", "Against the structure on which the magnetic orders were first compared, the lowest one's relaxation strains the crystal by up to 3.4% and shifts atoms by up to 0.42 Å."]}, "run_times": {"this_property": ["r²SCAN single point (16 atoms, 54 k-points, spin-polarised, light settings): 33 s on 4 vCPUs (Intel Xeon).", "r²SCAN single point with exchange couplings (16 atoms, 324 k-points, spin-polarised): 42 min on 16 vCPUs (Intel Xeon).", "UppASD, classical Heisenberg Monte Carlo temperature scan with the model's ground state (4 spins and 280 couplings per cell, supercells of some thousands of spins): 26 s on 16 vCPUs (AMD EPYC).", "Together these used 11 vCPU-hours."]}}